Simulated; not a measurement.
{"formula": "C12H20MnN6O8S2", "space_group": "C2/m", "property": "relaxed structure and formation energy", "method": {"name": "r²SCAN+rVV10", "program": "dft", "known_error": "On molecular and organic crystals with hydrogen in our tests, none with a Hubbard U, it put 14 formation energies 0.1 eV per atom below their measured enthalpies, and made volumes 5% too small, on average. Its competing phases and elements may have used any of our builds. Put on one zero, their energies agreed within 0.13 meV per atom in nine of ten, but about one magnetic run in fifty ended in another state."}, "notes": ["The hull is built from a list of measured and predicted phases of these elements, in the same method. Most of those were relaxed by a learned potential and then loosely by DFT, which in a few left the potential's cell as it was.", "In our tests the cohesive energies of 22 transition metals missed by 0.4 eV per atom on average, and a compound carries its elements' errors in proportion.", "The formation energy leaves out zero-point energy, which matters with so much hydrogen.", "The cohesive energy is relative to free atoms, and not to free molecules.", "An organic compound can lie far above the hull and still keep, since its bonds change only over high barriers.", "The groups are judged by their atoms' distances, and leave out bonds to metals.", "A label such as C1 counts that element's sites, in the structure's order.", "Our list of phases has no other structure of this formula, so none was compared.", "Without a U, the gap in r²SCAN+rVV10 of a compound with moments on an open d shell can be several times too narrow.", "r²SCAN+rVV10 can choose the wrong magnetic order, or give one to a crystal that really has none."], "caution": "Some of these results are doubtful; see the notes after them.", "values": {"formation_energy_eV_per_atom": -0.331, "energy_above_hull_meV_per_atom": 324, "cohesive_energy_eV_per_atom": 4.42, "band_gap_eV": 1.06, "gap_is_direct": false, "least_direct_gap_eV": 1.14, "density_g_per_cm3": 1.62, "volume_Å3_per_atom": 10.38, "magnetic_order": "ferromagnetic", "kind_of_order_is_decided_in_this_method": false, "net_moment_μB_per_formula_unit": 5.0, "covalent_groups_of_non_metals_per_formula_unit": {"C5H6N2O2": 2, "CNS": 2, "H2O": 4}, "dimensions_of_bonding": 0, "is_polar": false, "nearest_neighbours_Å": {"O–H": 0.98, "C–H": 1.08, "C–N": 1.18, "O–N": 1.29, "C–S": 1.62, "Mn–N": 2.15}, "neighbours": {"Mn": "2 N at 2.15 Å and 4 O at 2.20 Å [MnN₂O₄ octahedron, angles 87 to 93°]", "C1": "3 H at 1.09 Å and 1 C at 1.47 Å", "C2": "1 N at 1.37 Å and 2 C at 1.38 and 1.47 Å", "C3": "1 N at 1.18 Å and 1 S at 1.62 Å (N–C–S 180°)", "C4, C5 and C6": "1 H at 1.08 Å, 1 N at 1.35 Å and 1 C at 1.37 to 1.38 Å (N–C–C 120 to 122°)", "O1 and O2": "1 N at 1.29 to 1.30 Å", "O3": "2 H at 0.98 Å (107° apart) and 1 Mn at 2.20 Å", "N1": "1 C at 1.18 Å and 1 Mn at 2.15 Å (C–N–Mn 161°)", "N2 and N3": "1 O at 1.29 to 1.30 Å and 2 C at 1.35 to 1.37 Å", "H1, H2, H3, H4 and H7": "1 C at 1.08 to 1.09 Å", "H5": "1 O at 0.98 Å, facing 1 O at 1.72 Å (O–H···O 173°)", "H6": "1 O at 0.98 Å, facing 1 O at 1.79 Å (O–H···O 158°)", "S": "1 C at 1.62 Å"}, "lowest_mixture_of_other_formulas": [{"formula": "NH4CH2O2N", "space_group": "Ibam", "share_of_atoms": 0.561, "formation_energy_eV_per_atom": -0.731, "structure_is_from": "the Materials Project"}, {"formula": "NH4HCO3", "space_group": "Pccn", "share_of_atoms": 0.204, "formation_energy_eV_per_atom": -0.965, "structure_is_from": "the Materials Project"}, {"formula": "C", "share_of_atoms": 0.173}, {"formula": "MnS2", "space_group": "P-3m1", "share_of_atoms": 0.061, "formation_energy_eV_per_atom": -0.8, "structure_is_by_analogy": true}], "energy_above_that_mixture_meV_per_atom": 324}, "structure": {"cell": {"a": 16.832, "b": 6.565, "c": 10.025, "beta": 113.36}, "sites": [["Mn", "2a", 0, 0, 0], ["C", "4i", 0.1021, 0, 0.4626], ["C", "4i", 0.1841, 0, 0.5924], ["C", "4i", 0.2105, 0, 0.188], ["C", "4i", 0.2519, 0, 0.8477], ["C", "4i", 0.2648, 0, 0.5882], ["C", "4i", 0.3317, 0, 0.842], ["O", "4i", 0.1037, 0, 0.7309], ["O", "4i", 0.4129, 0, 0.702], ["O", "8j", 0.0333, 0.2398, 0.8776], ["N", "4i", 0.1343, 0, 0.1448], ["N", "4i", 0.1788, 0, 0.7249], ["N", "4i", 0.3379, 0, 0.7115], ["H", "4i", 0.1142, 0, 0.3637], ["H", "4i", 0.244, 0, 0.9495], ["H", "4i", 0.275, 0, 0.4879], ["H", "4i", 0.3909, 0, 0.9388], ["H", "8j", 0.0129, 0.3249, 0.1911], ["H", "8j", 0.0664, 0.185, 0.8247], ["H", "8j", 0.0637, 0.1335, 0.4642], ["S", "4i", 0.3152, 0, 0.2479]], "relaxed_in": "r²SCAN+rVV10", "before_relaxation": {"source": "a measured one from the Crystallography Open Database", "space_group": "C2/m", "cell": {"a": 17.027, "b": 6.828, "c": 10.126, "beta": 111.84}, "sites": [["Mn", "2a", 0, 0, 0], ["C", "4i", 0.112, 0, 0.47], ["C", "4i", 0.1887, 0, 0.6033], ["C", "4i", 0.2072, 0, 0.1864], ["C", "4i", 0.2443, 0, 0.8504], ["C", "4i", 0.2699, 0, 0.6067], ["C", "4i", 0.3249, 0, 0.8529], ["O", "4i", 0.101, 0, 0.7282], ["O", "4i", 0.4134, 0, 0.7255], ["O", "8j", 0.0299, 0.2314, 0.8761], ["N", "4i", 0.1347, 0, 0.1344], ["N", "4i", 0.1776, 0, 0.7288], ["N", "4i", 0.3366, 0, 0.7289], ["H", "4i", 0.1201, 0, 0.3849], ["H", "4i", 0.2358, 0, 0.9359], ["H", "4i", 0.2787, 0, 0.5214], ["H", "4i", 0.371, 0, 0.9389], ["H", "8j", 0.0111, 0.308, 0.1797], ["H", "8j", 0.0567, 0.1846, 0.8311], ["H", "8j", 0.0807, 0.1159, 0.4764], ["S", "4i", 0.3099, 0, 0.259]]}}, "measured": ["Measured at an unlisted temperature: a = 17.027 Å, b = 6.828 Å, c = 10.126 Å and β = 111.84° (Wen et al., Acta Crystallographica E, 2005; COD 2205685). The relaxed volume is 6.9% smaller. In the measured cell, the relaxed fractional coordinates put every atom but H within 0.24 Å of its measured place, and every H within 0.34 Å. A measured place of H is often rough, above all where it was found with X-rays, which hardly see H and put it too near the atom that it is bonded to. One C atom's nearest N in the measured crystal lies at 1.15 Å, and in the relaxed one those two lie 1.18 Å apart. Either the calculation or the measurement may be at fault, since published coordinates are often much less sure than the cell."], "notes_on_the_results": {"notes": ["DFT reaches this structure both by itself and after a learned potential has taken the relaxation's first steps. No distortion of lower symmetry was looked for, except any that an order of spins or orbitals brings, so the crystal may be unstable against one.", "Another state ties with parallel spins, which are shown by convention.", "The lowest orders that were compared lie within 1 meV per magnetic atom of each other, so in this method the crystal would order only below about 10 K, if at all, unless other pairs of spins couple more strongly.", "Its volume ends 7% smaller than in the measured structure from which it began. The calculation leaves out thermal and zero-point expansion.", "The strongest bonds, judged by their lengths, form separate MnC₂O₄N₂H₈S₂ and C₅H₆O₂N₂ groups, and the shortest contact between those is O–H at 1.72 Å. Between atoms other than H it is O–O at 2.70 Å.", "The formation energy is relative to antiferromagnetic δ-Mn (lower in r²SCAN+rVV10 than its usual form), graphite, O₂ molecules, N₂ molecules, H₂ molecules and orthorhombic S₈.", "The magnetic order is undecided, since the lowest states are too close to rank with confidence.", "The band gap is indirect, from the zone-boundary point k = (0, 0, 0.5) to the zone-boundary point k = (1, 0, 0). Both edges of the gap belong to the majority spin. The least direct gap within one spin lies at Γ. Here k is in the reciprocal axes of the conventional cell."]}, "run_times": {"relaxation_and_ground_state": ["The learned potential PET-OMat, first guess at the structure, which DFT may not use (49 atoms): 22 s on 4 vCPUs (AMD EPYC).", "r²SCAN+rVV10 single point, 13 runs (spin-polarised): from 8 s (49 atoms, 30 k-points, light settings) to 26 s (49 atoms, 72 k-points) on 16 vCPUs, summing to 3.1 min.", "r²SCAN+rVV10 relaxation, 5 runs (spin-polarised): from 20 s (49 atoms, 36 k-points, 2 steps) to 61 s (49 atoms, 36 k-points, 12 steps) on 16 vCPUs (AMD EPYC), summing to 2.7 min.", "r²SCAN+rVV10 single point with band energies, 3 runs (49 atoms, 72 k-points, spin-polarised): from 30 s (bands at 15 k-points) to 35 s (bands at 61 k-points) on 16 vCPUs (AMD EPYC), summing to 97 s.", "r²SCAN+rVV10 single point (49 atoms, 72 k-points, spin-polarised): 75 s on 16 vCPUs (AMD EPYC).", "Together these used 2.3 vCPU-hours."]}}